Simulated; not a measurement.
{"formula": "FePO4", "space_group": "Cmcm", "property": "surface energy and band edges", "of": {"face": "(0 1 0)", "termination": "half a plane of Fe, with 2 O at 0.27 Å beneath it as cut"}, "method": {"name": "r²SCAN+U (U = 2.5 eV on Fe) on a slab, with HSE06 for the band edges that are marked so", "program": "dft", "known_error": "Magnets with a gap are untested, and on ten faces of other crystals ionisation energies were on average 0.8 eV too low in r²SCAN and 0.4 eV off in HSE06, and up to 1.7 and 1.1 too low. No slab in those tests had a U."}, "notes": ["The slab was started in the crystal's magnetic order, and no other was tried at the face.", "The band edges are the crystal's own, and leave out the face's states in the gap.", "The moments are sizes, for each element's outermost atoms, however deep those lie. Each is within a sphere whose radius is about 0.4 of its atom's shortest bond, so a change in that bond at the face changes the value by that alone.", "The cut leaves half of one plane on each side, and a face that ends in a whole plane can have very different values.", "The cut breaks 18.0 Fe–O (1.92 to 2.10 Å) bonds per nm², for the two new faces together.", "With a U, the d or f electrons at a face may have several states, and no other was sought.", "The slab is bare and stoichiometric. A learned potential (PET-OMat) chose its cut and starting positions, from which r²SCAN+U relaxed it, with its middle held. A reconstruction may have been missed.", "The remaining notes are on the crystal's structure and ground state.", "In our tests on oxides, the gap in r²SCAN with a U missed measured ones by 0.5 eV on average, and was about as often too wide as too narrow.", "r²SCAN+U can choose the wrong magnetic order, or give one to a crystal that really has none."], "caution": "Some of these results are doubtful; see the notes after them.", "values": {"surface_energy_J_per_m2": 0.85, "ionisation_energy_eV": 9.02, "electron_affinity_eV": 6.7, "ionisation_energy_hse06_eV": 9.92, "electron_affinity_hse06_eV": 6.53, "gap_at_face_eV": 2.17, "filled_surface_states_above_valence_top_eV": 0.15, "tensile_surface_stress_averaged_over_directions_N_per_m": -1.8, "outer_atoms_move_out_from_slab_middle_A": {"Fe": -1.49}, "moment_within_spheres_of_topmost_atoms_μB": {"Fe": 3.83}, "their_moment_within_spheres_in_the_crystal_μB": {"Fe": 3.98}}, "structure": {"cell": {"a": 5.233, "b": 7.805, "c": 6.363}, "sites": [["Fe", "4a", 0, 0, 0], ["P", "4c", 0, 0.3491, 0.25], ["O", "8f", 0, 0.2423, 0.0511], ["O", "8g", 0.2432, 0.4659, 0.25]], "relaxed_in": "r²SCAN+U (U = 2.5 eV on Fe)", "starting_structure": "a calculated one from the Materials Project", "slab": {"atoms": 60, "thickness_A": 19.5, "surface_cell": {"a": 5.23, "b": 6.36, "gamma": 90.0}}}, "ground_state": {"method": "r²SCAN+U", "program": "dft", "energy_above_hull_meV_per_atom": 0, "magnetic_order": "antiferromagnetic"}, "notes_on_the_results": {"notes": ["Relaxing moves Fe atoms by up to 2.2 Å, so the values are of a face that has rearranged, and may no longer end as it was cut.", "The remaining notes are on the crystal's structure and ground state.", "In rougher runs, whose k-points may differ, another magnetic order lies only 2.6 meV per Fe above the one that is given, and has a gap in r²SCAN+U that is about 0.3 eV narrower."]}, "run_times": {"this_property": ["The learned potential PET-OMat, first guess at the structure, which DFT may not use (12 atoms): 10 s on 4 vCPUs (AMD EPYC).", "The learned potential PET-OMat, screening and relaxations of candidate slabs, 3 runs (at most 96 atoms): from 82 s (1 face) to 5.0 min (13 faces) on 16 vCPUs, summing to 10 min.", "r²SCAN+U relaxation in a fixed cell, 6 runs (spin-polarised, cell with vacuum): from 64 s (60 atoms, 8 k-points, 7 steps) to 2.3 min (120 atoms, 6 k-points, 6 steps) on 16 vCPUs (AMD EPYC), summing to 9.0 min.", "r²SCAN+U single point, 9 runs (spin-polarised): from 13 s (24 atoms, 63 k-points) to 98 s (120 atoms, 9 k-points, cell with vacuum) on 16 vCPUs (AMD EPYC), summing to 7.1 min.", "r²SCAN+U single point, 3 runs (spin-polarised): from 26 s (12 atoms, 100 k-points) to 58 s (36 atoms, 6 k-points, cell with vacuum) on 4 vCPUs (AMD EPYC), summing to 1.9 min.", "r²SCAN+U single point with band energies, 3 runs (spin-polarised, cell with vacuum): from 99 s (60 atoms, 16 k-points, bands at 22 k-points) to 3.7 min (120 atoms, 9 k-points, bands at 17 k-points) on 16 vCPUs (AMD EPYC), summing to 7.2 min.", "r²SCAN+U single point with band energies (12 atoms, 64 k-points, bands at 1 k-point, spin-polarised): 14 s on 4 vCPUs (AMD EPYC).", "HSE06 single point (12 atoms, 64 k-points, spin-polarised): 24 s on 16 vCPUs (AMD EPYC).", "HSE06 single point, 2 runs (6 k-points, spin-polarised, cell with vacuum): 20 min (36 atoms) and 49 min (60 atoms) on 16 vCPUs (AMD EPYC).", "HSE06 single point, unfinished (72 atoms, 4 k-points, spin-polarised, cell with vacuum): 5.0 h on 16 vCPUs (AMD EPYC).", "Together these used 107 vCPU-hours.", "These runs were for 3 cuts of its faces together."]}}